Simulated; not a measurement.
{"formula": "As4S3", "space_group": "Pnma", "property": "relaxed structure and ground state", "method": {"name": "r²SCAN+D4", "program": "dft", "in_general": "The crystal is relaxed with density functional theory in a plane-wave PAW code, using r²SCAN+D4, with spin. That is r²SCAN, a meta-GGA functional, with the D4 correction for dispersion forces. DFT starts from a learned potential's guess (PET-MAD or PET-OMat) where that lies near the starting structure, and from the starting structure too where the guess goes far. A few collinear magnetic orders are tried wherever a moment survives, and the relaxation keeps the starting symmetry unless such an order lowers it. All this is at 0 K, for perfectly ordered crystals, without zero-point energy, spin–orbit coupling or a Hubbard U. D4 adds an attraction between pairs of atoms, whose strength goes by their elements, their numbers of neighbours and their estimated charges, and a term for triples. For many elements the pairs' strength can change abruptly with the number of neighbours, which put steps of up to 40 meV per atom in the energies of their measured crystals as we scaled the cells. Such steps turned up with Be, Na, Mg, K, Ca, Cr, Mn, Fe, Co, Ni, Rb, Sr, Tc, Ru, Pd, In, Sn, Cs, Ba, Eu, Re, Os, Tl and Pb, though seldom with some of them. Smaller ones, of up to about 7 meV per atom, also turned up with some of the other elements, most often Mo and W.", "caveats": ["Another known form has the same space group, so a measurement may be of that."]}, "values": {"volume_Å3_per_atom": 26.91, "density_g_per_cm3": 3.49, "formation_energy_eV_per_atom": -0.128, "band_gap_eV": 2.19, "least_direct_gap_eV": 2.19, "magnetic_order": "none"}, "structure": {"cell": {"a": 9.191, "b": 7.998, "c": 10.249}, "sites": [["As", "4c", 0.0182, 0.25, 0.0723], ["As", "4c", 0.1585, 0.25, 0.5589], ["As", "8d", 0.1495, 0.594, 0.7816], ["S", "4c", 0.3957, 0.25, 0.6139], ["S", "8d", 0.1658, 0.0389, 0.414]], "relaxed_in": "r²SCAN+D4", "starting_structure": "a measured one from the Crystallography Open Database", "before_relaxation": {"space_group": "Pnma", "cell": {"a": 9.12, "b": 7.99, "c": 10.1}, "sites": [["As", "4c", 0.0188, 0.25, 0.0697], ["As", "4c", 0.1575, 0.25, 0.5587], ["As", "8d", 0.1466, 0.5966, 0.7838], ["S", "4c", 0.3921, 0.25, 0.617], ["S", "8d", 0.1674, 0.0402, 0.4149]]}}, "measured": ["Measured at an unlisted temperature: a = 9.120 Å, b = 7.990 Å and c = 10.100 Å (Journal of the Chemical Society A: Inorganic, Physical, Theoretical, page 1800, 1970; COD 9012835). The relaxed volume is 2.4% larger. In the measured cell, the relaxed fractional coordinates put every atom within 0.05 Å of its measured place."], "notes_on_the_results": {"notes": ["Relaxed As₄S₃: space group Pnma, 28 atoms in the primitive cell, 26.91 Å³ per atom, 3.49 g/cm³", "Neighbours: As1 has 1 S at 2.22 Å and 2 As at 2.49 Å. As2 has 3 S at 2.25 Å [AsS₃ trigonal pyramid]. As3 has 1 S at 2.22 Å and 2 As at 2.49 and 2.50 Å. S1 has 2 As at 2.22 and 2.25 Å (106° apart). S2 has 2 As at 2.22 and 2.25 Å (106° apart).", "The strongest bonds, judged by their lengths, form separate As₄S₃ groups, and the shortest contact between those is As–S at 3.55 Å.", "DFT ends in this structure both from the starting structure and from a learned potential's guess.", "Formation energy: −0.128 eV per atom, from grey As (space group R-3m) and orthorhombic S₈ (space group Fddd).", "Magnetism: no moments survive from a start with parallel spins.", "Band gap (r²SCAN+D4): 2.19 eV, direct, at Γ."]}, "run_times": {"this_calculation": ["r²SCAN+D4 single point, 2 runs (28 atoms, 3×3×3 k-mesh, spin-polarised): 36 to 49 s each on 4 vCPUs.", "r²SCAN+D4 relaxation, 4 runs (28 atoms): from 31 s (12 k-points, 6 steps) to 61 s (3×3×3 k-mesh, 10 steps) on 4 vCPUs, summing to 2.9 min.", "r²SCAN+D4 relaxation (28 atoms, 54 k-points, 2 steps): 3 s on one H100 GPU.", "r²SCAN+D4 single point with band energies, 2 runs (28 atoms, 3×3×3 k-mesh): 27 s (bands at 4 k-points) and 43 s (bands at 47 k-points) on 4 vCPUs.", "Together these used 22 vCPU-minutes and 3 s of an H100."]}}